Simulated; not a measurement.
{"formula": "Pd3CuAl", "space_group": "Cmcm", "property": "plasma frequency and Fermi velocity", "method": {"name": "r²SCAN", "program": "The DFT code and BoltzTraP2 26.3.1", "known_error": "In our tests on 28 metals, its plasma frequencies missed the measured ones by 13% in the median and were mostly too high, most of all in the magnets Fe and FeSn, at 1.7 and 2.6 times the measured."}, "notes": ["BoltzTraP2 interpolated the bands from 1734 irreducible k-points. The sums over the Fermi surface are at 300 K, without spin–orbit coupling. The plasma frequency is Drude's, unscreened. All electrons are taken to have one mean free path λ, which isn't calculated. Correlations that make electrons heavier are left out."], "structure": {"cell": {"a": 4.102, "b": 16.448, "c": 4.099}, "sites": [["Pd", "4c", 0, 0.059, 0.25], ["Pd", "4c", 0, 0.2502, 0.25], ["Pd", "4c", 0, 0.4404, 0.25], ["Cu", "4c", 0, 0.8477, 0.25], ["Al", "4c", 0, 0.6508, 0.25]], "relaxed_in": "r²SCAN", "starting_structure": "a calculated one from the Alexandria database"}, "values": {"plasma_frequency_eV": 5.65, "rms_fermi_velocity_1e5_m_per_s": 7.73, "resistivity_times_mean_free_path_1e-16_ohm_m2": 12.7, "lowest_plasma_frequency_eV": 5.35, "highest_plasma_frequency_eV": 5.94, "resistivity_times_mean_free_path_along_best_axis_1e-16_ohm_m2": 12.0, "resistivity_times_mean_free_path_along_worst_axis_1e-16_ohm_m2": 13.6}, "ground_state": {"method": "r²SCAN", "program": "dft", "energy_above_hull_meV_per_atom": 3, "magnetic_order": "none"}, "notes_on_the_results": {"notes": ["The plasma frequency is 5.94 eV along a, 5.63 along b and 5.35 along c, with a root mean square of 5.65. On their own k-mesh, these sums have 0.28 states per eV and atom at the Fermi level.", "The resistivity times λ is 12.0 × 10⁻¹⁶ Ω m² along a, 12.6 along b and 13.6 along c, with a harmonic mean of 12.7."]}, "run_times": {"this_property": ["r²SCAN single point with band energies (10 atoms, 320 k-points, bands at 102 k-points): 28 s on 4 vCPUs (AMD EPYC).", "r²SCAN single point with band energies, 7 runs (10 atoms, 320 k-points): from 14 s (bands at 246 k-points) to 21 s (bands at 867 k-points) on 16 vCPUs (AMD EPYC), summing to 2.1 min.", "BoltzTraP2, band interpolation and Boltzmann transport, 4 runs (10 atoms, 6 bands): from 15 s (654 irreducible k-points) to 23 s (1,734 irreducible k-points) on 4 vCPUs (AMD EPYC), summing to 75 s.", "Together these used 41 vCPU-minutes."]}}